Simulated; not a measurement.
{"formula": "C16H11BrN2O3", "space_group": "P-1", "property": "relaxed structure and formation energy", "method": {"name": "r²SCAN+rVV10", "program": "dft", "known_error": "On molecular and organic crystals with hydrogen in our tests, none with a Hubbard U, it put 14 formation energies 0.1 eV per atom below their measured enthalpies, and made volumes 5% too small, on average. Its competing phases and elements may have used any of our builds. Put on one zero, their energies agreed within 0.13 meV per atom in nine of ten, but about one magnetic run in fifty ended in another state."}, "notes": ["The hull is built from a list of measured and predicted phases of these elements, in the same method. Most of those were relaxed by a learned potential and then loosely by DFT, which in a few left the potential's cell as it was.", "The formation energy leaves out zero-point energy, which matters with so much hydrogen.", "The cohesive energy is relative to free atoms, and not to free molecules.", "An organic compound can lie far above the hull and still keep, since its bonds change only over high barriers.", "The groups are judged by their atoms' distances, and leave out bonds to metals.", "A label such as C1 counts that element's sites, in the structure's order.", "The formation energy is relative to graphite, H₂ molecules, O₂ molecules, N₂ molecules and solid Br₂.", "Our list of phases has no other structure of this formula, so none was compared.", "In a crystal of molecules, the gap in r²SCAN+rVV10 was typically 35 to 45% narrower than by G₀W₀ in our tests."], "values": {"formation_energy_eV_per_atom": -0.043, "energy_above_hull_meV_per_atom": 383, "cohesive_energy_eV_per_atom": 5.15, "band_gap_eV": 2.03, "gap_is_direct": false, "least_direct_gap_eV": 2.05, "density_g_per_cm3": 1.79, "volume_Å3_per_atom": 10.12, "magnetic_order": "none", "covalent_groups_of_non_metals_per_formula_unit": {"C16H11BrN2O3": 1}, "dimensions_of_bonding": 0, "is_polar": false, "nearest_neighbours_Å": {"C–H": 1.08, "O–N": 1.23, "C–N": 1.31, "C–O": 1.34, "C–C": 1.37, "C–Br": 1.9}, "neighbours": {"C1, C5 and C9": "3 C at 1.39 to 1.50 Å", "C2, C6, C8, C10, C11, C12, C14 and C16": "1 H at 1.08 to 1.09 Å and 2 C at 1.37 to 1.40 Å (C–C–C 119 to 121°)", "C3": "2 H at 1.09 Å (107° apart), 1 O at 1.44 Å and 1 C at 1.50 Å (O–C–C 109°)", "C4": "2 C at 1.38 and 1.42 Å and 1 N at 1.46 Å", "C7": "1 N at 1.31 Å, 1 O at 1.34 Å and 1 C at 1.43 Å", "C13": "2 C at 1.37 and 1.42 Å (120° apart) and 1 Br at 1.90 Å", "C15": "1 H at 1.08 Å, 1 N at 1.35 Å and 1 C at 1.37 Å (N–C–C 124°)", "H1, H2, H3, H4, H5, H6, H7, H8, H9, H10 and H11": "1 C at 1.08 to 1.09 Å", "O1": "2 C at 1.34 and 1.44 Å (116° apart)", "O2 and O3": "1 N at 1.23 Å", "N1": "2 O at 1.23 Å (125° apart) and 1 C at 1.46 Å", "N2": "2 C at 1.31 and 1.35 Å (118° apart)", "Br": "1 C at 1.90 Å"}, "lowest_mixture_of_other_formulas": [{"formula": "C", "share_of_atoms": 0.47}, {"formula": "(NH4)2CO3·H2O", "space_group": "Pnma", "share_of_atoms": 0.258, "formation_energy_eV_per_atom": -0.855, "structure_is_from": "OQMD"}, {"formula": "NH4Br", "space_group": "P-43m", "share_of_atoms": 0.182, "formation_energy_eV_per_atom": -0.6, "structure_is_from": "the Materials Project"}, {"formula": "H2O", "space_group": "R-3", "share_of_atoms": 0.091, "formation_energy_eV_per_atom": -1.067, "structure_is_from": "the Materials Project"}], "energy_above_that_mixture_meV_per_atom": 383}, "structure": {"cell": {"a": 8.518, "b": 9.781, "c": 9.833, "alpha": 112.76, "beta": 108.04, "gamma": 101.73}, "sites": [["C", "2i", 0.0356, 0.1062, 0.2096], ["C", "2i", 0.0525, 0.2611, 0.5865], ["C", "2i", 0.0561, 0.5162, 0.3425], ["C", "2i", 0.0814, 0.8593, 0.152], ["C", "2i", 0.0942, 0.4247, 0.6766], ["C", "2i", 0.0992, 0.2247, 0.9275], ["C", "2i", 0.1064, 0.2763, 0.2832], ["C", "2i", 0.1482, 0.9794, 0.8681], ["C", "2i", 0.1583, 0.0265, 0.2177], ["C", "2i", 0.185, 0.1978, 0.5991], ["C", "2i", 0.2155, 0.1428, 0.9384], ["C", "2i", 0.2712, 0.5244, 0.78], ["C", "2i", 0.3396, 0.1233, 0.2836], ["C", "2i", 0.3616, 0.2977, 0.7008], ["C", "2i", 0.3907, 0.2857, 0.3508], ["C", "2i", 0.4036, 0.4604, 0.7911], ["H", "2i", 0.0854, 0.816, 0.4952], ["H", "2i", 0.1325, 0.5445, 0.2792], ["H", "2i", 0.1483, 0.5715, 0.4715], ["H", "2i", 0.1477, 0.3526, 0.9738], ["H", "2i", 0.1513, 0.0708, 0.5271], ["H", "2i", 0.236, 0.9138, 0.8732], ["H", "2i", 0.3047, 0.6514, 0.8511], ["H", "2i", 0.3576, 0.2076, 0.9986], ["H", "2i", 0.466, 0.2497, 0.7076], ["H", "2i", 0.4585, 0.4627, 0.1297], ["H", "2i", 0.4706, 0.639, 0.5958], ["O", "2i", 0.0129, 0.6537, 0.7237], ["O", "2i", 0.1637, 0.6401, 0.0749], ["O", "2i", 0.292, 0.8221, 0.3303], ["N", "2i", 0.189, 0.768, 0.187], ["N", "2i", 0.2759, 0.3627, 0.3543], ["Br", "2i", 0.4835, 0.9611, 0.7433]], "relaxed_in": "r²SCAN+rVV10", "before_relaxation": {"source": "a measured one from the Crystallography Open Database", "space_group": "P-1", "cell": {"a": 8.618, "b": 9.912, "c": 10.226, "alpha": 114.35, "beta": 108.55, "gamma": 100.74}, "sites": [["C", "2i", 0.0357, 0.1085, 0.2085], ["C", "2i", 0.0547, 0.2612, 0.5841], ["C", "2i", 0.0555, 0.5184, 0.3429], ["C", "2i", 0.0779, 0.8622, 0.1532], ["C", "2i", 0.0941, 0.4236, 0.6741], ["C", "2i", 0.0998, 0.2193, 0.9215], ["C", "2i", 0.1067, 0.2786, 0.2814], ["C", "2i", 0.1478, 0.9756, 0.8662], ["C", "2i", 0.1549, 0.0283, 0.2155], ["C", "2i", 0.1864, 0.1985, 0.595], ["C", "2i", 0.2143, 0.1372, 0.9327], ["C", "2i", 0.2683, 0.5219, 0.7753], ["C", "2i", 0.336, 0.1239, 0.2808], ["C", "2i", 0.3597, 0.2981, 0.6953], ["C", "2i", 0.3866, 0.2843, 0.3457], ["C", "2i", 0.3996, 0.459, 0.785], ["H", "2i", 0.0644, 0.8081, 0.486], ["H", "2i", 0.1191, 0.5448, 0.2861], ["H", "2i", 0.1392, 0.5713, 0.4573], ["H", "2i", 0.1454, 0.3313, 0.9656], ["H", "2i", 0.1571, 0.087, 0.5332], ["H", "2i", 0.2256, 0.9194, 0.8702], ["H", "2i", 0.2982, 0.6332, 0.8387], ["H", "2i", 0.338, 0.1936, 0.9864], ["H", "2i", 0.4506, 0.2561, 0.7025], ["H", "2i", 0.4811, 0.4719, 0.1455], ["H", "2i", 0.4916, 0.6555, 0.6094], ["O", "2i", 0.0122, 0.6515, 0.7237], ["O", "2i", 0.1656, 0.6465, 0.0729], ["O", "2i", 0.2832, 0.8218, 0.3257], ["N", "2i", 0.1858, 0.7711, 0.1855], ["N", "2i", 0.2742, 0.3643, 0.3505], ["Br", "2i", 0.4899, 0.9637, 0.7414]]}}, "measured": ["Measured at 150 K: a = 8.618 Å, b = 9.912 Å, c = 10.226 Å, α = 114.35°, β = 108.55° and γ = 100.74° (Sunderland et al., Organic & biomolecular chemistry, 2011; COD 7151685). The relaxed volume is 4.8% smaller. In the measured cell, the relaxed fractional coordinates put every atom but H within 0.08 Å of its measured place, and every H within 0.19 Å. A measured place of H is often rough, above all where it was found with X-rays, which hardly see H and put it too near the atom that it is bonded to."], "notes_on_the_results": {"notes": ["DFT reaches this structure both by itself and after a learned potential has taken the relaxation's first steps. No distortion of lower symmetry was looked for, except any that an order of spins or orbitals brings, so the crystal may be unstable against one.", "The strongest bonds, judged by their lengths, form separate C₁₆H₁₁O₃N₂Br groups, and the shortest contact between those is H–H at 2.14 Å. Between atoms other than H it is O–O at 2.95 Å.", "No moments survive from a start with parallel spins.", "The band gap is indirect, from the zone-boundary point k = (0.5, −0.5, 0) to the zone-boundary point k = (0, 0.5, −0.5). The least direct gap lies at the zone-boundary point k = (0.5, −0.5, 0). Here k is in the reciprocal axes of the conventional cell."]}, "run_times": {"relaxation_and_ground_state": ["The learned potential PET-MAD, first guess at the structure, which DFT may not use (66 atoms): 56 s on 4 vCPUs (AMD EPYC).", "r²SCAN+rVV10 single point, 2 runs (66 atoms, 18 k-points, spin-polarised): 14 to 25 s each on 16 vCPUs.", "r²SCAN+rVV10 relaxation, 4 runs (66 atoms): from 15 s (18 k-points, 2 steps) to 61 s (80 k-points, 2 steps) on 16 vCPUs, summing to 2.2 min.", "r²SCAN+rVV10 single point with band energies, 3 runs (66 atoms, 18 k-points): from 16 s (bands at 15 k-points) to 55 s (bands at 77 k-points) on 16 vCPUs (Intel Xeon), summing to 99 s.", "Together these used 76 vCPU-minutes."]}}